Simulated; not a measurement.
{"material": "amorphous W₇₇Cu₂₃", "nominal_atomic_percent": {"Cu": 23.0, "W": 77.0}, "how_its_cells_were_made": "The learned potential PET-MAD-S 1.6 cooled 6 melts of about 100 atoms (starting temperature 2700 to 3000 K) at 21 to 190 K/ps, with its pressure corrected to DFT's, to 45% of their starting temperature, and then to 300 K in a few ps. VASP, in r²SCAN at one k-point, without spin, then relaxed each glass's atoms and volume at 0 K. So fast a quench leaves more disorder than a real glass has, and the composition may really crystallise or unmix.", "cell": "Number 4 of 6. One cell's values scatter about the glass's.", "atoms_in_the_cell": {"Cu": 24, "W": 79}, "structure": {"method": "A learned potential's quench, relaxed in r²SCAN by VASP.", "cubic_cell_side_angstrom": 11.657, "positions_angstrom": {"Cu": [[8.2, 9.63, 5.08], [9.22, 8.71, 9.0], [3.95, 8.59, 7.62], [6.92, 10.89, 1.65], [3.44, 4.45, 7.23], [8.44, 1.98, 7.51], [0.25, 0.17, 7.46], [3.01, 8.01, 3.1], [1.31, 9.95, 2.5], [4.32, 7.99, 5.08], [2.85, 5.96, 11.08], [7.28, 7.35, 10.3], [4.03, 7.93, 0.54], [5.98, 11.29, 11.36], [9.18, 7.98, 11.5], [1.47, 2.08, 11.52], [4.28, 9.84, 10.7], [6.43, 8.68, 0.54], [10.74, 2.34, 7.2], [4.81, 7.57, 9.69], [9.21, 4.44, 6.95], [0.33, 2.16, 9.2], [6.6, 9.58, 9.78], [7.12, 3.24, 8.9]], "W": [[0.88, 6.14, 3.52], [1.88, 10.85, 11.65], [8.37, 8.95, 2.37], [1.87, 2.34, 7.05], [3.24, 5.65, 2.14], [6.0, 4.43, 1.98], [10.37, 10.19, 3.49], [9.68, 7.49, 4.21], [6.6, 8.36, 7.54], [0.34, 0.53, 1.81], [7.74, 0.26, 3.88], [0.13, 7.72, 7.83], [4.26, 2.6, 5.69], [8.79, 2.76, 5.05], [1.75, 9.65, 7.22], [2.76, 3.29, 9.51], [2.45, 6.44, 8.65], [9.99, 5.36, 0.16], [11.13, 0.48, 10.91], [10.47, 9.57, 6.58], [5.84, 9.56, 3.45], [5.01, 4.8, 9.37], [2.03, 1.53, 4.32], [10.68, 2.8, 0.72], [11.59, 9.92, 9.44], [8.51, 1.77, 11.12], [6.83, 0.66, 9.35], [7.69, 4.74, 10.93], [5.87, 2.87, 11.08], [0.71, 8.55, 4.66], [0.83, 5.25, 0.99], [5.47, 5.98, 0.07], [2.3, 6.81, 6.09], [5.09, 6.38, 7.14], [11.52, 3.45, 5.04], [0.54, 4.49, 10.27], [9.66, 3.46, 9.54], [2.19, 0.28, 9.17], [10.45, 1.65, 3.45], [7.95, 5.17, 4.29], [1.25, 3.22, 2.5], [5.67, 7.02, 2.61], [10.1, 5.94, 8.92], [4.07, 10.22, 1.64], [10.8, 7.5, 1.87], [3.08, 10.26, 4.28], [0.69, 4.69, 7.66], [10.97, 9.78, 0.57], [9.27, 0.23, 1.54], [3.51, 3.57, 0.5], [5.49, 10.17, 5.95], [0.59, 11.21, 5.01], [8.28, 2.97, 2.07], [3.25, 0.18, 6.48], [4.71, 2.14, 8.29], [9.57, 0.31, 5.76], [8.67, 10.59, 10.93], [6.85, 7.42, 4.92], [8.09, 6.3, 1.8], [7.85, 10.71, 7.51], [5.69, 1.49, 1.62], [9.72, 0.13, 8.82], [1.61, 7.9, 0.99], [7.38, 5.83, 8.32], [6.41, 4.02, 6.58], [2.26, 4.44, 4.94], [0.09, 7.22, 10.7], [3.92, 3.12, 3.12], [3.93, 1.0, 10.95], [6.37, 0.96, 6.33], [2.2, 8.73, 9.97], [11.05, 5.94, 5.79], [4.87, 5.22, 4.67], [2.99, 0.92, 1.82], [10.27, 4.65, 2.94], [8.93, 7.33, 6.73], [4.76, 10.98, 8.42], [4.81, 0.49, 3.97], [6.43, 2.78, 4.02]]}}, "density": {"method": "The volume that VASP's r²SCAN gave after the learned potential's quench.", "known_error": "Against 31 measured amorphous metals it was 3% high on average, and its root-mean-square error in a change was 9%.", "g_per_cm3": 16.8}, "resistivity": {"method": "Calculated by the Kubo–Greenwood formula, in r²SCAN without spin, by our plane-wave PAW DFT code, at 500 eV on a shifted 3×3×3 mesh. The formula's delta function is broadened to a half-width of 0.1 eV at 1/e of its height. The conductivity is averaged over the axes. The structure is VASP's relaxed one, with no thermal motion, so the temperature enters only by the Fermi function. Spin–orbit coupling, localisation beyond the cell, and a real sample's impurities, voids and surfaces are left out.", "known_error": "It narrowly missed our bar on 93 measured amorphous metals with under 40% of Mn, Fe and Co. It was about 10% low on average, and the root-mean-square error of the logarithm was 26% (32% among films), against 53% for one constant. By a split made afterwards, the 71 that are based on transition metals give 21% against 28%, with 83% of clearly different pairs in the right order, where our bar is 85%. All ten that measure over 300 µΩ cm came out at 0.4 to 0.7 of that. Only one of the 93 held nitrogen, and none was a boride or phosphide of an early transition metal.", "cautions": ["Some of these results are doubtful; see the notes after them."], "at_300_k_microohm_cm": 157.0, "at_other_broadenings_microohm_cm": {"0.05 eV": 162.0, "0.2 eV": 148.0, "0.4 eV": 141.0}, "notes_on_the_results": {"cautions": ["In this cell, the program found no broadening at which the conductivity is level at 300 K.", "Among the checked alloys that were calculated at 100 to 200 µΩ cm, one constant did as well as this method (22%), so a small difference from another such alloy may not be real."]}}, "density_of_states": {"method": "Our sums over the same levels, in r²SCAN without spin, by our plane-wave PAW DFT code, each broadened by exp(−x²/s²) with s = 0.15 eV, and counting both spins.", "known_error": "It wasn't checked against measurements. A measured Sommerfeld coefficient is larger than the bare one, by the electrons' coupling to vibrations and spins.", "at_the_fermi_level_per_ev_and_atom": 0.6}, "run_times": ["r²SCAN ground state and Kubo–Greenwood sums in our DFT code (103 atoms): 377 s on 16 vCPUs (AMD EPYC)."]}